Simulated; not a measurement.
{"formula": "LaCu2Sn", "space_group": "Pmmn", "property": "optical response and colour of a metal", "method": {"name": "r²SCAN", "program": "dft", "known_error": "In our tests on 21 metals, its reflectance near 633 nm missed the measured one by 4 percentage points in the median, but by 19 to 28 in copper, TiN and AuAl₂, and in an earlier test by 38 in VN."}, "notes": ["The spectrum is that of independent particles, without local fields or spin–orbit coupling. The free electrons' damping isn't calculated, but taken as 0.1 eV. The transitions between bands are smeared by 0.1 eV, and their lifetimes, which would smooth peaks and dips, are left out.", "A reflectance is a flat surface's at normal incidence, and the colour is that of its mirror reflection in daylight. They and ε are means over polarisations. The film is free-standing and has that mean ε, and the sunlight is AM1.5G. The sphere is far smaller than the wavelength, and a value for a range is a mean over photon energy. The dip is the lowest clear local minimum from 390 to 750 nm, and its place is only rough.", "r²SCAN puts the filled d bands of Cu too high, so any transitions from them begin too low, in a true metal by some tenths of an eV. r²SCAN misplaces the f levels of La, so the transitions from or to them are unreliable.", "The lowest plasmon is taken as the first energy at which ε₁ rises through zero with an ε₂ under 2, or under 5 if that zero is sharp. The strongest peak of energy loss can lie far higher. Over 8 eV ε₁ often grazes zero, so the plasmon can be many eV wide, and another zero could have counted. Its energy hasn't been tested against measurement."], "values": {"unscreened_plasma_energy_of_free_electrons_eV": 4.06, "least_unscreened_plasma_energy_over_polarisations_eV": 2.81, "polarisation_of_plasmon_and_onset": "along b", "lowest_plasmon_eV": 12.62, "interband_onset_eV": null, "reflectance_percent": {"450 nm": 39, "550 nm": 48, "633 nm": 53, "650 nm": 54}, "permittivity_at_633_nm": {"ε1": -1.7, "ε2": 14}, "dip_in_reflectance": {"wavelength_nm": 450, "reflectance_percent": 39}, "interband_ε2": {"0.5 eV": 31, "0.75 eV": 34, "1 eV": 34, "1.25 eV": 31, "1.5 eV": 21, "2 eV": 14, "3 eV": 12, "5 eV": 9.0}, "plasmonic_quality_−ε1/ε2_at_633_nm": 0.12, "colour_CIELAB": {"L*": 75, "a*": 2, "b*": 9, "C*": 9}, "sunlight_absorbed_by_an_opaque_piece_percent": 44, "daylight_through_a_10_nm_film_percent": 34, "width_of_hyperbolic_range_eV": 0.0, "absorption_of_a_small_sphere_in_water_um2_per_um3": {"400 to 700 nm": 20, "700 to 1350 nm": 5.8}, "mean_interband_ε2_from_800_to_2500_nm": 31}, "structure": {"origin_choice": 2, "cell": {"a": 4.406, "b": 6.764, "c": 5.639}, "sites": [["La", "2a", 0.25, 0.25, 0.146], ["Cu", "4e", 0.25, 0.0353, 0.6244], ["Sn", "2b", 0.25, 0.75, 0.2996]], "relaxed_in": "r²SCAN", "starting_structure": "a calculated one from the Alexandria database"}, "ground_state": {"method": "r²SCAN", "program": "dft", "energy_above_hull_meV_per_atom": 91, "magnetic_order": "none"}, "notes_on_the_results": {"notes": ["The free electrons' plasma energy is 4.06 eV (4.5 along a, 4.6 along b and 2.8 along c). The plasmon is given for light polarised along b, where the crystal conducts best. That polarisation's ε₁ first rises through zero at 2.49 eV, but with an ε₂ of 6.9 that is too damped to count as a plasmon. The lowest zero that is sharp, or has little loss, is the plasmon at 12.62 eV.", "Up to 8 eV, the mean ε₂ of the transitions between bands has a local peak of 13 at 3.2 eV. For light polarised along b, the ε₂ of the transitions between bands is already over 1 at 0.3 eV, the lowest energy that is looked at, so no onset is given. A clear window, in which it stays under 1 just above the plasmon, is looked for only where the plasmon lies under 5 eV.", "At 633 nm, by axis, ε is −1.1 + 14i along a, −6.4 + 11i along b and 2.4 + 18i along c. Depending on the polarisation, it reflects 50% along a, 59% along b and 50% along c, a contrast of 9 points.", "The absorption of a small sphere of it in water has no strong, clear peak between 0.5 and 5 eV, but rises to 55 μm² per μm³ by 5 eV. The sphere's plasmon needs ε₁ near −3.5 and a small ε₂.", "From 1.71 eV to 2.79 eV, ε₁ is negative for one polarisation and positive for another, and that is the widest of several such stretches. But to count as hyperbolic it has to be larger in size than ε₂ in both, and no such range is 0.05 eV wide. Within that stretch it comes nearest at 1.88 eV, where ε is −1.2 + 15i along a, −7.8 + 11i along b and 2.6 + 18i along c."]}, "run_times": {"this_property": ["r²SCAN single point with independent-particle optics (8 atoms, 360 k-points, 180-point k-mesh for the optics, 137 bands, k·p interpolation between the k-points): 84 s on 4 vCPUs (AMD EPYC)."]}}